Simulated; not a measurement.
{"formula": "Ge2Sb2Te5", "space_group": "P-3m1", "property": "refractive index and optical absorption", "method": {"name": "r²SCAN+rVV10 by independent particles, moved to HSE06's gap, without excitons, local fields, phonons or spin–orbit coupling", "program": "dft", "known_error": "In our test on PbTe, whose gap spin–orbit coupling nearly closes, this method falsely made it a solar cell of 28% efficiency."}, "notes": ["Local fields would lower the index and the absorption most for light polarised perpendicular to its layers. In our tests on four layered semiconductors, that index less the one within the layers was 0.2 to 0.6 too high, so a large birefringence may be half the real one, and a small one many times too small or of the wrong sign. If p, d or f levels of Sb and Te form a band edge, spin–orbit coupling mixes them, which can shrink the spread between polarisations.", "The remaining notes are on the crystal's structure and ground state.", "A crystal with this formula and space group has been made, but this one began from another, predicted structure, and needn't have the same arrangement of atoms.", "Without spin–orbit coupling, a narrow gap in r²SCAN+rVV10 of a compound of Sb, Te, Hg or Tl can be too wide as well as too narrow.", "With spin–orbit coupling a gap in r²SCAN+rVV10 is usually too narrow, so it needn't be nearer the real one than the gap without."], "caution": "Some of these results are doubtful; see the notes after them.", "values": {"refractive_index_at_long_wavelengths": 6.66, "electronic_permittivity": 44.4, "refractive_index_at_589_nm": 5.05, "refractive_index_at_589_nm_by_polarisation": {"across c": 5.03, "along c": 5.11}, "birefringence_at_long_wavelengths": 0.519, "birefringence_at_589_nm": 0.079, "abbe_number": null, "onset_of_direct_absorption_at_1_per_μm_eV": 0.62, "onset_above_band_gap_eV": 0.08, "onset_of_direct_absorption_at_10_per_μm_eV": 1.07, "direct_absorption_at_589_nm_per_μm": 130, "efficiency_of_an_ideal_solar_cell_0.5_μm_thick_by_direct_absorption_percent": 15.5}, "measured": ["Measured on Ge2Sb2Te5 (alloy, Fm-3m): electronic permittivity 37.1 (film, FTIR reflectance and ellipsometry).", "Measured on Ge2Sb2Te5 (hexagonal, P-3m1): refractive index 3.9 (film, at 650 nm)."], "structure": {"cell": {"a": 4.245, "c": 17.226}, "sites": [["Ge", "2d", "1/3", "2/3", 0.0992], ["Sb", "2c", 0, 0, 0.3133], ["Te", "1a", 0, 0, 0], ["Te", "2d", "1/3", "2/3", 0.4125], ["Te", "2d", "1/3", "2/3", 0.8039]], "relaxed_in": "r²SCAN+rVV10", "starting_structure": "a calculated one from the Materials Project"}, "ground_state": {"method": "r²SCAN+rVV10", "program": "dft", "energy_above_hull_meV_per_atom": 17, "magnetic_order": "none"}, "notes_on_the_results": {"notes": ["Spin–orbit coupling takes much of HSE06's gap, so this spectrum, which lacks it, may be far from the real one.", "Every transition is moved up by 0.26 eV, which makes the least direct gap 0.57 eV, as in HSE06. The band gap in HSE06 is 0.53 eV, and without phonons nothing is absorbed between the two.", "The transition across r²SCAN+rVV10's least direct gap, at Γ, is allowed: its Kane energy 2|p|²/m is 6.90 eV, as a mean over polarisations (10 across c and 0.00 along c). That is summed over the 2 transitions within about 0.03 eV of the lowest.", "Some polarisation reaches 1 per μm at 0.59 eV, and at 0.75 eV all of them do, a spread of 0.16 eV. By axis, it is first reached at 0.59 eV across c and 0.75 eV along c.", "Up to 8 eV, the mean ε₂, smoothed, has peaks of 90 at 1.6 eV and 5.9 at 7.4 eV.", "Light of 589 nm lies above the direct gap, so the index there is the real part of a complex one, which we haven't tested and which can change fast with the wavelength. The mean index doesn't rise from 656 nm to 486, where it is 5.89 and 3.36, so it has no Abbe number.", "Sunlight (AM1.5G) offers 65.6 mA/cm² above the band gap of 0.53 eV, of which a film 500 nm thick on a mirror, with no reflection at its front, absorbs 62.1. With only the radiative loss of a perfect absorber with that gap, a film's efficiency would be 15.5%.", "Spin–orbit coupling, which is left out, narrows the least direct gap by 0.35 eV, and may move the onsets by as much. A solar cell's efficiency could be far from this one.", "Spin–orbit coupling may invert these bands, which would make this spectrum's edge false.", "The onsets share the error of HSE06's gap. In our tests on 27 semiconductors to which it gave under 1 eV, HSE06 missed the measured gap by 0.2 eV on average."]}, "run_times": {"this_property": ["HSE06 single point with band energies (9 atoms, 98 k-points, bands at 6 k-points): 2.3 min on 16 vCPUs (AMD EPYC).", "r²SCAN+rVV10 single point with independent-particle optics, 2 runs (9 atoms, 144 k-points): 29 s (1 k-point for the optics, 13 empty bands) and 3.4 min (48 empty bands) on 4 vCPUs (AMD EPYC).", "Together these used 52 vCPU-minutes."]}}